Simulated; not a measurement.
{"formula": "CaLa4Si3O13", "space_group": "P6_3", "property": "infrared spectrum", "method": {"name": "r²SCAN, from the harmonic vibrations at Γ and the Born charges", "program": "dft", "known_error": "In our tests of r²SCAN on 200 measured infrared and Raman lines of 41 crystals, half of the frequencies were within 1.6% and nine in ten within 7%, soft ones worst, but no intensity was compared with a measurement."}, "notes": ["By symmetry, the optical modes are 21E2, seen in Raman spectra alone; 20A + 20E1, seen in both Raman and infrared spectra; and 21B, seen in neither.", "Only a few kinds of bond are examined in naming a mode's motion, so it may also stretch others.", "The lines are at their harmonic, transverse frequencies. Stability away from Γ wasn't calculated. Intensities are areas, averaged over directions and for a mole of the formula as it's written. A relative one has the largest as 100, and is null where symmetry forbids the line. Brackets give the direction of the field that is absorbed. Only the main shares of the kinetic energy are given.", "The remaining notes are on the crystal's structure and ground state.", "The gap in r²SCAN is typically 20 to 30% too narrow, by our tests."], "structure": {"cell": {"a": 9.653, "c": 7.143}, "sites": [["Ca", "2b", "1/3", "2/3", 0.0074], ["La", "2b", "1/3", "2/3", 0.5063], ["La", "6c", 0.0141, 0.769, 0.2539], ["Si", "6c", 0.0301, 0.6268, 0.7524], ["O", "2a", 0, 0, 0.212], ["O", "6c", 0.0713, 0.7541, 0.9237], ["O", "6c", 0.1023, 0.7379, 0.5648], ["O", "6c", 0.1285, 0.5314, 0.7724], ["O", "6c", 0.1619, 0.4906, 0.2421]], "relaxed_in": "r²SCAN", "starting_structure": "a calculated one from the Materials Project"}, "values": {"infrared_active_lines": 40, "strongest_line_cm-1": 923, "its_intensity_km_per_mol": 4534, "total_intensity_km_per_mol": 16743, "highest_polar_longitudinal_frequency_cm-1": 1002, "lines": [{"frequency_cm-1": 51, "symmetry": "E1 (⊥ c)", "relative_intensity": 3, "raman_active": true, "kinetic_energy": "O 45%, La 33%, Ca 16%"}, {"frequency_cm-1": 70, "symmetry": "E2", "relative_intensity": null, "raman_active": true, "kinetic_energy": "La 70%, O 22%"}, {"frequency_cm-1": 94, "symmetry": "B", "relative_intensity": null, "raman_active": false, "kinetic_energy": "O 50%, La 43%"}, {"frequency_cm-1": 98, "symmetry": "E1 (⊥ c)", "relative_intensity": 0, "raman_active": true, "kinetic_energy": "La 78%"}, {"frequency_cm-1": 100, "symmetry": "A (∥ c)", "relative_intensity": 1, "raman_active": true, "kinetic_energy": "La 71%, O 28%"}, {"frequency_cm-1": 101, "symmetry": "E2", "relative_intensity": null, "raman_active": true, "kinetic_energy": "La 90%"}, {"frequency_cm-1": 109, "symmetry": "E1 (⊥ c)", "relative_intensity": 0, "raman_active": true, "kinetic_energy": "La 75%"}, {"frequency_cm-1": 112, "symmetry": "A (∥ c)", "relative_intensity": 2, "raman_active": true, "kinetic_energy": "O 54%, La 43%"}, {"frequency_cm-1": 113, "symmetry": "B", "relative_intensity": null, "raman_active": false, "kinetic_energy": "La 86%"}, {"frequency_cm-1": 114, "symmetry": "E2", "relative_intensity": null, "raman_active": true, "kinetic_energy": "La 66%, O 19%"}, {"frequency_cm-1": 123, "symmetry": "A (∥ c)", "relative_intensity": 1, "raman_active": true, "kinetic_energy": "La 86%"}, {"frequency_cm-1": 128, "symmetry": "E2", "relative_intensity": null, "raman_active": true, "kinetic_energy": "La 64%, Ca 17%, O 15%"}, {"frequency_cm-1": 129, "symmetry": "B", "relative_intensity": null, "raman_active": false, "kinetic_energy": "La 75%, O 19%"}, {"frequency_cm-1": 148, "symmetry": "E1 (⊥ c)", "relative_intensity": 4, "raman_active": true, "kinetic_energy": "La 72%, O 24%"}, {"frequency_cm-1": 153, "symmetry": "B", "relative_intensity": null, "raman_active": false, "kinetic_energy": "O 50%, La 45%"}, {"frequency_cm-1": 166, "symmetry": "E1 (⊥ c)", "relative_intensity": 15, "raman_active": true, "kinetic_energy": "O 49%, La 32%"}, {"frequency_cm-1": 167, "symmetry": "E2", "relative_intensity": null, "raman_active": true, "kinetic_energy": "O 48%, La 30%"}, {"frequency_cm-1": 167, "symmetry": "B", "relative_intensity": null, "raman_active": false, "kinetic_energy": "La 89%"}, {"frequency_cm-1": 167, "symmetry": "A (∥ c)", "relative_intensity": 0, "raman_active": true, "kinetic_energy": "O 53%, La 44%"}, {"frequency_cm-1": 180, "symmetry": "B", "relative_intensity": null, "raman_active": false, "kinetic_energy": "O 73%, Si 18%", "motion": "shifts SiO₄ groups"}, {"frequency_cm-1": 181, "symmetry": "A (∥ c)", "relative_intensity": 0, "raman_active": true, "kinetic_energy": "O 80%"}, {"frequency_cm-1": 191, "symmetry": "E1 (⊥ c)", "relative_intensity": 42, "raman_active": true, "kinetic_energy": "O 60%, La 17%", "motion": "stretches La–O"}, {"frequency_cm-1": 195, "symmetry": "E2", "relative_intensity": null, "raman_active": true, "kinetic_energy": "O 51%, La 36%"}, {"frequency_cm-1": 202, "symmetry": "A (∥ c)", "relative_intensity": 6, "raman_active": true, "kinetic_energy": "O 63%, La 27%"}, {"frequency_cm-1": 208, "symmetry": "A (∥ c)", "relative_intensity": 10, "raman_active": true, "kinetic_energy": "O 65%, Si 18%, La 17%", "motion": "shifts SiO₄ groups"}, {"frequency_cm-1": 208, "symmetry": "E2", "relative_intensity": null, "raman_active": true, "kinetic_energy": "O 85%", "motion": "turns SiO₄ groups"}, {"frequency_cm-1": 211, "symmetry": "E1 (⊥ c)", "relative_intensity": 0, "raman_active": true, "kinetic_energy": "O 66%, Si 18%", "motion": "shifts SiO₄ groups"}, {"frequency_cm-1": 211, "symmetry": "E2", "relative_intensity": null, "raman_active": true, "kinetic_energy": "O 48%, Ca 27%"}, {"frequency_cm-1": 216, "symmetry": "B", "relative_intensity": null, "raman_active": false, "kinetic_energy": "O 90%", "motion": "turns SiO₄ groups"}, {"frequency_cm-1": 224, "symmetry": "E2", "relative_intensity": null, "raman_active": true, "kinetic_energy": "O 77%"}, {"frequency_cm-1": 231, "symmetry": "A (∥ c)", "relative_intensity": 11, "raman_active": true, "kinetic_energy": "O 59%, Si 23%", "motion": "shifts SiO₄ groups"}, {"frequency_cm-1": 236, "symmetry": "E1 (⊥ c)", "relative_intensity": 0, "raman_active": true, "kinetic_energy": "O 81%", "motion": "stretches La–O"}, {"frequency_cm-1": 236, "symmetry": "B", "relative_intensity": null, "raman_active": false, "kinetic_energy": "O 65%, Si 23%", "motion": "shifts SiO₄ groups"}, {"frequency_cm-1": 252, "symmetry": "E2", "relative_intensity": null, "raman_active": true, "kinetic_energy": "O 62%, Si 19%", "motion": "shifts SiO₄ groups"}, {"frequency_cm-1": 254, "symmetry": "E1 (⊥ c)", "relative_intensity": 16, "raman_active": true, "kinetic_energy": "O 56%, Ca 29%"}, {"frequency_cm-1": 255, "symmetry": "A (∥ c)", "relative_intensity": 0, "raman_active": true, "kinetic_energy": "O 67%, La 16%"}, {"frequency_cm-1": 255, "symmetry": "B", "relative_intensity": null, "raman_active": false, "kinetic_energy": "O 63%, Si 16%"}, {"frequency_cm-1": 269, "symmetry": "E2", "relative_intensity": null, "raman_active": true, "kinetic_energy": "O 87%", "motion": "turns SiO₄ groups"}, {"frequency_cm-1": 273, "symmetry": "A (∥ c)", "relative_intensity": 10, "raman_active": true, "kinetic_energy": "O 58%, Ca 30%", "motion": "stretches La–O"}, {"frequency_cm-1": 279, "symmetry": "E1 (⊥ c)", "relative_intensity": 1, "raman_active": true, "kinetic_energy": "O 90%", "motion": "turns SiO₄ groups"}, {"frequency_cm-1": 281, "symmetry": "B", "relative_intensity": null, "raman_active": false, "kinetic_energy": "O 69%, Si 21%"}, {"frequency_cm-1": 290, "symmetry": "B", "relative_intensity": null, "raman_active": false, "kinetic_energy": "Ca 52%, O 37%"}, {"frequency_cm-1": 293, "symmetry": "A (∥ c)", "relative_intensity": 0, "raman_active": true, "kinetic_energy": "O 58%, Ca 38%"}, {"frequency_cm-1": 299, "symmetry": "B", "relative_intensity": null, "raman_active": false, "kinetic_energy": "O 70%"}, {"frequency_cm-1": 368, "symmetry": "E1 (⊥ c)", "relative_intensity": 6, "raman_active": true, "kinetic_energy": "O 98%", "motion": "bends SiO₄ groups"}, {"frequency_cm-1": 369, "symmetry": "E2", "relative_intensity": null, "raman_active": true, "kinetic_energy": "O 98%", "motion": "bends SiO₄ groups"}, {"frequency_cm-1": 371, "symmetry": "B", "relative_intensity": null, "raman_active": false, "kinetic_energy": "O 95%", "motion": "bends SiO₄ groups"}, {"frequency_cm-1": 382, "symmetry": "E2", "relative_intensity": null, "raman_active": true, "kinetic_energy": "O 93%", "motion": "stretches La–O"}, {"frequency_cm-1": 391, "symmetry": "E1 (⊥ c)", "relative_intensity": 17, "raman_active": true, "kinetic_energy": "O 95%", "motion": "bends SiO₄ groups"}, {"frequency_cm-1": 399, "symmetry": "A (∥ c)", "relative_intensity": 0, "raman_active": true, "kinetic_energy": "O 95%", "motion": "bends SiO₄ groups"}, {"frequency_cm-1": 409, "symmetry": "E2", "relative_intensity": null, "raman_active": true, "kinetic_energy": "O 94%", "motion": "bends SiO₄ groups"}, {"frequency_cm-1": 441, "symmetry": "A (∥ c)", "relative_intensity": 0, "raman_active": true, "kinetic_energy": "O 95%", "motion": "bends SiO₄ groups"}, {"frequency_cm-1": 445, "symmetry": "E1 (⊥ c)", "relative_intensity": 9, "raman_active": true, "kinetic_energy": "O 86%", "motion": "bends SiO₄ groups"}, {"frequency_cm-1": 447, "symmetry": "B", "relative_intensity": null, "raman_active": false, "kinetic_energy": "O 92%", "motion": "bends SiO₄ groups"}, {"frequency_cm-1": 478, "symmetry": "E2", "relative_intensity": null, "raman_active": true, "kinetic_energy": "O 74%, Si 25%", "motion": "bends SiO₄ groups"}, {"frequency_cm-1": 480, "symmetry": "A (∥ c)", "relative_intensity": 16, "raman_active": true, "kinetic_energy": "O 73%, Si 27%", "motion": "bends SiO₄ groups"}, {"frequency_cm-1": 501, "symmetry": "E1 (⊥ c)", "relative_intensity": 3, "raman_active": true, "kinetic_energy": "O 77%, Si 21%", "motion": "bends SiO₄ groups"}, {"frequency_cm-1": 508, "symmetry": "E2", "relative_intensity": null, "raman_active": true, "kinetic_energy": "O 70%, Si 28%", "motion": "bends SiO₄ groups"}, {"frequency_cm-1": 513, "symmetry": "B", "relative_intensity": null, "raman_active": false, "kinetic_energy": "O 81%, Si 17%", "motion": "bends SiO₄ groups"}, {"frequency_cm-1": 513, "symmetry": "E1 (⊥ c)", "relative_intensity": 6, "raman_active": true, "kinetic_energy": "O 77%, Si 22%", "motion": "bends SiO₄ groups"}, {"frequency_cm-1": 519, "symmetry": "A (∥ c)", "relative_intensity": 0, "raman_active": true, "kinetic_energy": "O 77%, Si 22%", "motion": "bends SiO₄ groups"}, {"frequency_cm-1": 531, "symmetry": "B", "relative_intensity": null, "raman_active": false, "kinetic_energy": "O 75%, Si 24%", "motion": "bends SiO₄ groups"}, {"frequency_cm-1": 531, "symmetry": "E1 (⊥ c)", "relative_intensity": 18, "raman_active": true, "kinetic_energy": "O 77%, Si 22%", "motion": "bends SiO₄ groups"}, {"frequency_cm-1": 541, "symmetry": "A (∥ c)", "relative_intensity": 0, "raman_active": true, "kinetic_energy": "O 73%, Si 25%", "motion": "bends SiO₄ groups"}, {"frequency_cm-1": 554, "symmetry": "B", "relative_intensity": null, "raman_active": false, "kinetic_energy": "O 84%", "motion": "bends SiO₄ groups"}, {"frequency_cm-1": 563, "symmetry": "E2", "relative_intensity": null, "raman_active": true, "kinetic_energy": "O 82%, Si 17%", "motion": "bends SiO₄ groups"}, {"frequency_cm-1": 852, "symmetry": "A (∥ c)", "relative_intensity": 3, "raman_active": true, "kinetic_energy": "O 97%", "motion": "stretches Si–O symmetrically"}, {"frequency_cm-1": 853, "symmetry": "E1 (⊥ c)", "relative_intensity": 1, "raman_active": true, "kinetic_energy": "O 99%", "motion": "stretches Si–O symmetrically"}, {"frequency_cm-1": 853, "symmetry": "B", "relative_intensity": null, "raman_active": false, "kinetic_energy": "O 98%", "motion": "stretches Si–O symmetrically"}, {"frequency_cm-1": 859, "symmetry": "E2", "relative_intensity": null, "raman_active": true, "kinetic_energy": "O 99%", "motion": "stretches Si–O symmetrically"}, {"frequency_cm-1": 863, "symmetry": "A (∥ c)", "relative_intensity": 55, "raman_active": true, "kinetic_energy": "O 62%, Si 38%", "motion": "stretches Si–O antisymmetrically"}, {"frequency_cm-1": 869, "symmetry": "E1 (⊥ c)", "relative_intensity": 0, "raman_active": true, "kinetic_energy": "O 58%, Si 42%", "motion": "stretches Si–O antisymmetrically"}, {"frequency_cm-1": 872, "symmetry": "E2", "relative_intensity": null, "raman_active": true, "kinetic_energy": "O 59%, Si 41%", "motion": "stretches Si–O antisymmetrically"}, {"frequency_cm-1": 886, "symmetry": "B", "relative_intensity": null, "raman_active": false, "kinetic_energy": "O 57%, Si 43%", "motion": "stretches Si–O antisymmetrically"}, {"frequency_cm-1": 913, "symmetry": "E2", "relative_intensity": null, "raman_active": true, "kinetic_energy": "O 56%, Si 44%", "motion": "stretches Si–O antisymmetrically"}, {"frequency_cm-1": 919, "symmetry": "B", "relative_intensity": null, "raman_active": false, "kinetic_energy": "O 58%, Si 42%", "motion": "stretches Si–O antisymmetrically"}, {"frequency_cm-1": 923, "symmetry": "E1 (⊥ c)", "relative_intensity": 100, "raman_active": true, "kinetic_energy": "O 56%, Si 44%", "motion": "stretches Si–O antisymmetrically"}, {"frequency_cm-1": 929, "symmetry": "A (∥ c)", "relative_intensity": 1, "raman_active": true, "kinetic_energy": "O 56%, Si 44%", "motion": "stretches Si–O antisymmetrically"}, {"frequency_cm-1": 940, "symmetry": "E2", "relative_intensity": null, "raman_active": true, "kinetic_energy": "O 55%, Si 45%", "motion": "stretches Si–O antisymmetrically"}, {"frequency_cm-1": 958, "symmetry": "E1 (⊥ c)", "relative_intensity": 6, "raman_active": true, "kinetic_energy": "O 55%, Si 45%", "motion": "stretches Si–O antisymmetrically"}, {"frequency_cm-1": 963, "symmetry": "A (∥ c)", "relative_intensity": 0, "raman_active": true, "kinetic_energy": "O 57%, Si 43%", "motion": "stretches Si–O antisymmetrically"}, {"frequency_cm-1": 1014, "symmetry": "B", "relative_intensity": null, "raman_active": false, "kinetic_energy": "O 55%, Si 44%", "motion": "stretches Si–O antisymmetrically"}]}, "ground_state": {"method": "r²SCAN", "program": "dft", "energy_above_hull_meV_per_atom": 0, "magnetic_order": "none"}, "notes_on_the_results": {"notes": ["The Born charges, as means over directions and each element's atoms, are 2.49 for Ca, 4.09 for La, 3.09 for Si and −2.16 for O. A line's dipole needn't follow from the mean Born charges, since their principal values run from −3.26 to −1.29 for O."]}, "run_times": {"this_property": ["r²SCAN DFPT Γ-point phonons, permittivity and Born charges with their ground state (42 atoms, 36 k-points, further k-points of its own for the field's response): 3.3 min on 16 vCPUs (AMD EPYC)."]}}